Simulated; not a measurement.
{"formula": "CuCr(NH3)4O4", "space_group": "C2/c", "property": "orbital make-up of the electronic states", "method": {"name": "r²SCAN+U+rVV10 (U = 3 eV on Cu and 1 eV on Cr), with Löwdin's projections of the states", "program": "our DFT code", "known_error": "In our tests on eleven compounds of Cr to Ni, VASP's U, which acts on other orbitals than our DFT code's, gave the d states 1 to 9 points more of the valence edge, in one made the lowest empty state another band's, and moved the d states' centre up by up to 0.4 eV and the anion's p down by up to 0.6 in the five where those were compared, while another choice of orbitals often changes a share by 10 to 60% of itself."}, "notes": ["Our DFT code projects the states on free atoms' orbitals, made orthogonal by Löwdin's method, and our own script averages over energy, so counts and shares are approximate.", "A shell's centre is the mean energy of the middle 80% of its filled states, over all its element's atoms, and its marks are the means around their 10% and 90% points. Its count includes its share of the bonds, so a formally empty shell has one too.", "What a shell has below the lowest energy that is counted, as in the 2s bands of N, O and F, is left out, so its count can be short.", "Energies are from the valence-band top, and states are counted down to −12 eV. A shell may have gaps between its marks, so its centre is a mean and needn't be a level. Weight in a distant band can pull a mark far out, and the centre too.", "The U lowers the filled states of the shell that it acts on and raises the empty ones, so these figures depend on its size.", "The shares of the highest filled and the lowest empty state are means over any states that are degenerate with them. Those within 0.3 eV can differ, since a flatter band nearby can outweigh that state.", "The rest of the states lies in shells that aren't named, such as most elements' outer s, or in no orbital, as between the atoms. Most metals' empty p shells aren't projected on, so their neighbours' counts and shares take in part of that weight.", "The remaining notes are on the crystal's structure and ground state.", "In our tests on ten oxides and oxychlorides of divalent Cu, the gap in r²SCAN with a U missed measured ones by 0.4 eV on average, and was from 1.0 too narrow to 0.4 too wide.", "r²SCAN+U+rVV10 can choose the wrong magnetic order, or give one to a crystal that really has none."], "caution": "The crystal's structure or ground state is in some doubt; see the notes after the results.", "values": {"filled_shells": {"Cu 3d": {"electrons_per_atom": 9.3, "centre_eV": -3.27, "lower_mark_eV": -5.5, "upper_mark_eV": -1.7}, "Cr 3d": {"electrons_per_atom": 3.9, "centre_eV": -4.35, "lower_mark_eV": -5.1, "upper_mark_eV": -3.6}, "O 2p": {"electrons_per_atom": 4.8, "centre_eV": -2.86, "lower_mark_eV": -4.8, "upper_mark_eV": -1.3}, "N 2p": {"electrons_per_atom": 4.3, "centre_eV": -5.72, "lower_mark_eV": -7.6, "upper_mark_eV": -2.3}, "H 1s": {"electrons_per_atom": 0.4, "centre_eV": -7.03, "lower_mark_eV": -7.8, "upper_mark_eV": -5.4}}, "shares_within_0.3_eV_of_the_valence_band_top_percent": {"N 2p": 60, "Cu 3d": 23, "O 2p": 6, "H 1s": 1, "the rest": 10}, "shares_within_0.3_eV_of_the_conduction_band_bottom_percent": {"Cr 3d": 52, "O 2p": 36, "Cu 3d": 3, "N 2p": 2, "H 1s": 2, "the rest": 5}, "shares_of_the_highest_filled_state_percent": {"N 2p": 58, "Cu 3d": 21, "O 2p": 10, "H 1s": 1, "Cr 3d": 1, "the rest": 10}, "shares_of_the_lowest_empty_state_percent": {"Cr 3d": 53, "O 2p": 35, "H 1s": 4, "N 2p": 1, "the rest": 7}}, "structure": {"cell": {"a": 10.22, "b": 10.219, "c": 7.386, "beta": 109.67}, "sites": [["Cu", "4e", 0, 0.1903, 0.25], ["Cr", "4e", 0, 0.7006, 0.25], ["O", "8f", 0.049, 0.2067, 0.6026], ["O", "8f", 0.1303, 0.3922, 0.8775], ["N", "8f", 0.1437, 0.329, 0.2709], ["N", "8f", 0.1439, 0.0499, 0.2729], ["H", "8f", 0.1007, 0.0331, 0.6985], ["H", "8f", 0.1247, 0.4158, 0.3263], ["H", "8f", 0.1403, 0.3494, 0.1332], ["H", "8f", 0.1943, 0.0185, 0.4096], ["H", "8f", 0.2199, 0.0808, 0.2207], ["H", "8f", 0.2443, 0.303, 0.3433]], "relaxed_in": "r²SCAN+U+rVV10 (U = 3 eV on Cu and 1 eV on Cr)", "starting_structure": "a calculated one from the Open Quantum Materials Database"}, "ground_state": {"method": "r²SCAN+U+rVV10", "program": "our DFT code", "energy_above_hull_meV_per_atom": 97, "magnetic_order": "antiferromagnetic"}, "notes_on_the_results": {"notes": ["The remaining notes are on the crystal's structure and ground state.", "The lowest calculated mixture of competing phases rests on the fitted energy of Cu, with which that metal's compounds are usually off by 0.1 eV for each of its atoms, and seldom by over 0.3. Alloys and other metal-rich compounds of Cu are left out in r²SCAN+U+rVV10, and one of them might lower the mixture.", "The electrons with a U may settle in several states, and this is the lowest that a search found in this cell."]}, "run_times": {"this_property": ["Our DFT code, r²SCAN+U+rVV10 single point with density of states (88 atoms, 36 k-points, 288-point k-mesh for the density of states, spin-polarised): 6.1 min on 16 vCPUs (Intel Xeon)."]}}